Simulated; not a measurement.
{"formula": "SrNH", "space_group": "Pnma", "property": "Seebeck coefficient against doping and temperature", "of": {"carriers": "electrons"}, "method": {"name": "Boltzmann equation at a constant relaxation time, on r²SCAN's bands with spin–orbit coupling", "program": "The DFT code and BoltzTraP2 26.3.1", "known_error": "In our only tests with gaps over 1 eV in r²SCAN, on three oxides and TiCoSb, whose gaps reach 2.2 eV, it fell short of all 14 measured coefficients, typically by a third."}, "notes": ["BoltzTraP2 interpolated the bands from 248 k-points that symmetry leaves distinct, and misses further points near the edges by about 2 meV.", "Each mass is that of one parabolic band with as many electrons and the same conductivity or Seebeck coefficient.", "The values without an axis are for grains of all orientations side by side.", "While one sign of carrier conducts, the coefficient depends on how the relaxation time changes with energy, and not on its length. The second set of values has scattering in proportion to the density of states, which in doped crystals missed measurements by more, nearly always falling short, and sometimes had the wrong sign.", "Doping only moves the Fermi level in the static crystal's bands, which is crude at 10²¹ per cm³. Phonon drag and polarons are left out, and whether the crystal can be so doped or so heated isn't calculated.", "The remaining notes are on the crystal's structure and ground state.", "The gap in r²SCAN is typically 20 to 30% too narrow, by our tests."], "caution": "Some of these results are doubtful; see the notes after them.", "structure": {"cell": {"a": 7.535, "b": 3.945, "c": 5.6}, "sites": [["Sr", "4c", 0.1472, 0.25, 0.1918], ["N", "4c", 0.1156, 0.25, 0.7371], ["H", "4c", 0.018, 0.25, 0.6084]], "relaxed_in": "r²SCAN", "starting_structure": "a calculated one from the Materials Project"}, "values": {"net_doping_per_cm3": [1e+18, 1e+19, 1e+20, 1e+21], "seebeck_coefficient_microvolt_per_K": {"300 K": [-516, -321, -148, -41], "600 K": [-617, -420, -230, -81], "900 K": [-674, -476, -282, -115]}, "seebeck_coefficient_with_scattering_by_density_of_states_microvolt_per_K": {"300 K": [-452, -259, -101, -25], "600 K": [-557, -360, -178, -52], "900 K": [-616, -419, -228, -77]}, "seebeck_coefficient_by_axis_microvolt_per_K": {"a": {"300 K": [-524, -329, -155, -43], "600 K": [-626, -428, -237, -84], "900 K": [-681, -483, -288, -119]}, "b": {"300 K": [-516, -322, -150, -41], "600 K": [-619, -422, -231, -80], "900 K": [-675, -477, -282, -113]}, "c": {"300 K": [-510, -314, -140, -41], "600 K": [-609, -412, -223, -80], "900 K": [-668, -470, -277, -114]}}, "conductivity_over_relaxation_time_1e18_per_ohm_m_s": {"300 K": [0.044, 0.44, 4.4, 45], "600 K": [0.045, 0.45, 4.5, 45], "900 K": [0.045, 0.45, 4.5, 45]}, "conductivity_over_relaxation_time_by_axis_1e18_per_ohm_m_s": {"a": {"300 K": [0.038, 0.38, 4.0, 45], "600 K": [0.041, 0.41, 4.2, 45], "900 K": [0.043, 0.43, 4.3, 45]}, "b": {"300 K": [0.042, 0.42, 4.2, 44], "600 K": [0.043, 0.43, 4.3, 44], "900 K": [0.043, 0.43, 4.3, 43]}, "c": {"300 K": [0.052, 0.52, 5.0, 46], "600 K": [0.05, 0.49, 4.9, 46], "900 K": [0.048, 0.48, 4.8, 46]}}, "fermi_level_above_the_conduction_band_bottom_eV": {"300 K": [-0.09, -0.02, 0.06, 0.28], "600 K": [-0.23, -0.11, 0.02, 0.27], "900 K": [-0.4, -0.22, -0.03, 0.26]}, "conductivity_mass_in_electron_masses": {"300 K": [0.64, 0.64, 0.63, 0.63], "600 K": [0.63, 0.63, 0.63, 0.63], "900 K": [0.63, 0.63, 0.63, 0.63]}, "seebeck_mass_in_electron_masses": {"300 K": [1.2, 1.2, 1.3, 1.4], "600 K": [1.3, 1.3, 1.3, 1.4], "900 K": [1.4, 1.4, 1.4, 1.4]}, "highest_power_factor_over_relaxation_time_1e10_W_per_m_K2_s": {"300 K": 10, "600 K": 31, "900 K": 60}, "doping_at_that_power_factor_per_cm3": {"300 K": 2e+20, "600 K": 5e+20, "900 K": 1e+21}, "seebeck_coefficient_at_that_power_factor_microvolt_per_K": {"300 K": -107, "600 K": -122, "900 K": -115}, "gap_of_these_bands_eV": 2.41}, "ground_state": {"method": "r²SCAN", "program": "dft", "energy_above_hull_meV_per_atom": 0, "magnetic_order": "none"}, "notes_on_the_results": {"notes": ["The bands have a gap of 2.41 eV, against a gap of 2.41 eV without spin–orbit coupling.", "Within 0.3 eV of their bottom, the conduction bands have minima at the zone-boundary point k = (0, 0.5, 0) (one valley, shared by 2 bands) and at Γ (one valley, 0.06 eV higher). Here k is in the reciprocal axes of the conventional cell. Valleys with a barrier of under 15 meV between them count as one.", "The highest power factor is sought among the dopings of 10¹⁷ to 10²¹ per cm³ that give the coefficient the carriers' own sign, and leave the Fermi level within 0.5 eV of the gap. At 900 K it is still rising at one of those limits.", "The remaining notes are on the crystal's structure and ground state.", "Learned potentials relaxed some other structures of this formula and put them higher, and DFT didn't calculate them, so one may still be lower."]}, "run_times": {"this_property": ["r²SCAN+SOC single point with band energies, 3 runs (12 atoms, 48 k-points): from 7 s (bands at 54 k-points) to 14 s (bands at 91 k-points) on 16 vCPUs (AMD EPYC), summing to 34 s.", "BoltzTraP2, band interpolation and Boltzmann transport (12 atoms, 12 bands, 248 irreducible k-points): 7 s on 4 vCPUs (Intel Xeon).", "BoltzTraP2, band interpolation and search for valleys (12 atoms, 12 bands, 248 irreducible k-points): 3 s on 4 vCPUs (Intel Xeon).", "Together these used 9.7 vCPU-minutes."]}}